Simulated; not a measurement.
{"defect": "interstitial H", "place": "2.0 Å into the amorphous HfO₂ from interface 3, the second interface of SiO₂ with HfO₂", "stack": "HfO₂/SiO₂ on Si(001)", "series": ["interstitial H in a stack of HfO₂/SiO₂ on Si(001), by its depth at interface 3, the second interface of SiO₂ with HfO₂"], "model": "The clean cell has 289 atoms and is 10.9 × 10.9 Å in the plane. It repeats 16 Å of Si, 6 Å of amorphous SiO₂, 10 Å of amorphous HfO₂ and 6 Å of amorphous SiO₂, with no vacuum. The cell is a periodic stack of 16 Å of Si(001), at its own r²SCAN lattice in the plane, and 10 Å of amorphous HfO₂, of about 9.5 g/cm³, with 6 Å of amorphous SiO₂ between them on each side. The channel's two faces have 24 Si–O and 4 Si–H bonds, and 2 Si–Si between their own atoms. The film has just enough oxygen to close every shell. The learned potentials NEP89 and PET-MAD melted the film and cooled it over about 160 ps, with restraints that kept the faces' chosen bonds, the layers and a small dipole, and kept it from crystallising. It was chosen from several such quenches for a clean gap and a weak field in the channel, in r²SCAN. r²SCAN made and undid 24 defects in it, to let it settle, and relaxed its atoms and its period. A real interface has many local structures, and this is only one model.", "method": "Plane-wave PAW DFT in our DFT code, with waves that fade out about a cutoff of 510 eV and end at 561, the one k-point (¼, ¼, ¼) and 0.01 eV of Gaussian smearing. The meta-GGA r²SCAN and the screened hybrid HSE06 each relaxed all the atoms, at a fixed lattice. The learned potential PET-MAD, which knows no charge, relaxed 112 starts near this site and proposed 32 forms. Rough neutral single points, and then the relaxed states' orbitals, suggested which charges could be stable with the Fermi level between about -1.6 and 2.7 eV on HSE06's scale below. No charge past ±4 was tried, nor past ±2 in a cell that differs from the clean one only by an O atom or an added H. r²SCAN relaxed the likeliest forms, and some that were built by rule, with the charge +1, 0 or −1. In each charge that it held, it also relaxed any new form among the lowest two that another learned potential found from those forms and 32 or more distortions. That search had two rounds, whose starts and forms are counted together, repeats included. The second had more and other distortions, and handed up to twice as many forms to r²SCAN. HSE06 relaxed the lowest of them and further starts, with the charge +1 or −1. Each charge's lowest state was then solved again, in every functional, with a free spin and a search for lower electronic states. A charge counts only if it stays at the defect. Its periodic images are removed by this study's own solution of Komsa and Pasquarello's model, with a Gaussian charge and a fitted dipole between layers of calculated permittivity, lined up at the far atoms. As a check, HSE06 relaxed each state again in a cell of twice the area, without that search. A layer's band edges are calculated apart, in the same functional on a k-mesh, and lined up by the potential at its inner atoms. They are the bulk material's, and lack a thin layer's confinement, though a monolayer's are those of the lone sheet. A crystal's have r²SCAN's shift from spin–orbit coupling, which nothing else has, and a glass's lie in the tails of its bands. No energy has vibrations or temperature.", "known_errors": "Against 10 measured levels of dangling bonds at Si and SiC under SiO₂, HSE06 was 0.58 eV off on average (28% of the gap). That failed our check, as it did no better between like cases than predicting no change. On Si its +1/0 levels were on average 0.31 eV too low (28%), and its 0/−1 levels 0.13 eV too high (12%). On SiC those of a C adatom over a second-layer C, which may not be the measured centre, were 2.01 eV too high (62%). Against 46 measured levels of main-group defects in bulk crystals, placed in the middle of such stacks' channels, HSE06 gave a value for 43, and was 0.13 eV off on average (7% of the gap). That missed our marks, but beat predicting no change between like cases. Against 24 measured levels of transition metals placed likewise, HSE06 was 0.18 eV off on average (13% of the gap). That passed our check. Against 9 measured levels in insulators, which are less surely assigned, HSE06 gave a value for 7, and was 0.54 eV off on average (8% of the insulator's calculated gap), mostly too low. That missed our marks, but beat predicting no change between like cases. Against 36 measured valence offsets at insulators, HSE06 was 0.73 eV off on average (36% of their size), mostly too low. That missed our marks, but beat predicting no change between like cases. HSE06's isotropic hyperfine couplings were a median of 22% from 9 measured ones. That missed our marks, but beat predicting no change between like cases. This stack's HSE06 barrier for holes from Si into amorphous SiO₂, as a mean over its interfaces, is 0.61 eV (14%) under the median of 4 laboratories' measurements. This stack's HSE06 barrier for holes from amorphous HfO₂ into amorphous SiO₂, as a mean over its interfaces, is 0.54 eV (53%) under the median of 2 laboratories' measurements. This stack's HSE06 barrier for electrons from the valence edge of Si into amorphous SiO₂, as a mean over its interfaces, is 0.63 eV (15%) under the median of 2 laboratories' measurements. A 4×4 k-mesh moved r²SCAN's formation energies of seven defects by up to 0.03 eV (about 1%) in a stack on Si that is 12 Å wide, and a Si vacancy's by 0.18 eV (about 5%) in one of 11 Å. The search for forms had one round unless the method says two, and it can miss a lower one, above all in a glass. After one round, a harder search put some charge over 0.1 eV lower in r²SCAN in 18 of 70 random defects, by 0.55 eV on average (19% of those formation energies) and up to 1.3. After two, a third round did so in 8 of 50 others, by 0.47 eV on average (23% of those formation energies) and up to 1.0. A state with fewer than two unpaired electrons had our DFT code's light search for lower electronic states, and its standard one lowered none of 180 such states. In 139 defects, VASP's r²SCAN levels on the same structures differed by 0.02 eV on average (0.8% of the first layer's HSE06 gap).", "notes": ["The defect may have further levels in its own layer's wider gap, since a charge whose orbital lies in the bands of Si can't be kept on it here.", "In charge −1 it lies 3.3 Å into the amorphous HfO₂ from interface 3, the second interface of SiO₂ with HfO₂.", "In the cell of twice the area, the stack rearranged far from the defect in charge −1, so that gives no check."], "conventions": "Edges, levels and orbitals count from each functional's own valence edge of Si, where that layer comes nearest to the defect. A formation energy has the Fermi level there, and exchanges atoms with H₂ molecules. Atoms keep their numbers in the clean stack. The near atoms' places count from the defect's centre, with z across the layers. Each is at its periodic image nearest that, so a bond may cross the cell's edge. An IAO charge is an atom's charge in our DFT code's intrinsic atomic orbitals. A distortion includes any shift of whole layers against each other, which so small a cell can exaggerate.", "band_edges_eV": {"HSE06": {"Si": {"valence": 0.0, "conduction": 1.13}, "amorphous HfO₂": {"valence": -3.22, "conduction": 2.33}, "amorphous SiO₂": {"valence": -3.86, "conduction": 3.62}}, "HISS": {"Si": {"valence": 0.0, "conduction": 1.41}, "amorphous HfO₂": {"valence": -3.64, "conduction": 2.72}, "amorphous SiO₂": {"valence": -4.38, "conduction": 4.17}}, "TASK": {"Si": {"valence": 0.0, "conduction": 1.0}, "amorphous HfO₂": {"valence": -2.97, "conduction": 2.35}, "amorphous SiO₂": {"valence": -3.63, "conduction": 4.87}}, "r²SCAN": {"Si": {"valence": 0.0, "conduction": 0.76}, "amorphous HfO₂": {"valence": -2.71, "conduction": 1.73}, "amorphous SiO₂": {"valence": -3.27, "conduction": 3.09}}, "G₀W₀ from HSE06, in the bulk crystal, on HSE06's scale, with no like correction to the defect's levels": {"known_error": "G₀W₀'s edges aren't shown to be better than the hybrids'. It has no vertex terms or vibrations, its gap of Si is 1.41 eV, or 26% over the 1.12 measured at room temperature, and a start from r²SCAN made seven crystals' gaps 6 to 15% narrower.", "Si": {"valence": -0.55, "conduction": 0.86}}}, "lowest held charges as the Fermi level rises through the gap of Si": {"HSE06": ["+1", "−1"], "HISS": ["+1", "−1"], "TASK": ["−1"], "r²SCAN": ["+1", "−1"]}, "charge_transition_levels": [{"charges": "+1/−1", "eV": {"HSE06": 0.41, "HISS": 0.58, "TASK": -0.02, "r²SCAN": 0.07}, "against Si": {"in the gap": ["HSE06", "HISS", "r²SCAN"], "under the valence edge": ["TASK"]}, "in_HSE06": {"both_charges_can_be_the_lowest": true, "note": "The two charges differ in their bonds, so the distortion and any relaxation energy include that rebonding, which may have a barrier.", "from the edges of Si, eV": {"over_valence": 0.41, "under_conduction": 0.71}, "from the edges of amorphous HfO₂, eV": {"over_valence": 3.63, "under_conduction": 1.92}, "from the edges of amorphous SiO₂, eV": {"over_valence": 4.27, "under_conduction": 3.2}}}], "charge_states": [{"charge": "+1", "formation_energy_eV": {"HSE06": -0.04, "HISS": -0.21, "r²SCAN": 0.28}, "in_HSE06": {"net_spin_moment_mu_B": 0, "atoms": [{"atom": "H290", "bonds_angstrom": {"O226": 1.0}, "iao_charge": 0.36}], "new_bonds_angstrom": {"O226–H290": 1.0}, "largest_move_of_a_host_atom_angstrom": {"within 5 Å": 0.41, "beyond": 0.16}, "included_correction_for_periodic_images_eV": -0.11, "near_atoms_angstrom": {"H290": [0.0, 0.0, 0.0], "O226": [0.84, -0.53, 0.12], "O248": [-1.42, 0.89, -0.11], "O124": [0.23, 0.98, -2.18], "Hf136": [1.68, -0.48, -1.83], "O184": [0.65, 1.3, 2.12], "Hf278": [0.8, -0.72, 2.36], "O191": [-0.65, -2.24, 1.52], "O186": [-1.39, -0.12, 2.44], "O167": [0.47, -2.15, -1.84], "Hf287": [-0.9, 2.56, -1.25], "Hf150": [-2.68, -0.1, -1.45], "Hf202": [0.52, -3.01, -0.01], "Si222": [-2.04, -1.45, 1.81], "Hf170": [-1.49, 1.93, 1.98], "O178": [-3.07, -1.3, 0.57], "O235": [1.86, -2.37, 1.64]}}, "change of HSE06's formation energy in a cell of twice the area, eV": 0.03, "higher_forms_without_the_electronic_search": {"HSE06": [{"eV_higher": 0.12, "net_spin_moment_mu_B": 0, "new_bonds_angstrom": {"O226–H290": 0.98}, "broken_bonds_angstrom": {"Hf202–O226": 3.26}}], "r²SCAN": [{"eV_higher": 0.09, "net_spin_moment_mu_B": 0, "new_bonds_angstrom": {"O226–H290": 0.98}, "broken_bonds_angstrom": {"Hf202–O226": 3.25}}, {"eV_higher": 0.36, "net_spin_moment_mu_B": 0, "new_bonds_angstrom": {"O219–H290": 0.97}}, {"eV_higher": 0.58, "net_spin_moment_mu_B": 0, "new_bonds_angstrom": {"O184–H290": 0.97}}]}}, {"charge": "−1", "formation_energy_eV": {"HSE06": 0.78, "HISS": 0.95, "r²SCAN": 0.42}, "in_HSE06": {"net_spin_moment_mu_B": 0, "atoms": [{"atom": "H290", "bonds_angstrom": {"Hf136": 1.979, "Hf204": 2.072}, "bond_angles_degrees": [115.0], "iao_charge": -0.35}, {"atom": "Hf136", "bonds_angstrom": {"H290": 1.979, "O226": 1.993, "O124": 2.069, "O238": 2.079, "O288": 2.099, "O167": 2.117}, "iao_charge": 1.48, "iao_charge_in_the_clean_stack": 1.57}, {"atom": "O165", "bonds_angstrom": {"Hf148": 2.017, "Hf168": 2.189, "Hf274": 2.206}, "bond_angles_degrees": [109.6, 111.4, 115.0], "iao_charge": -0.79, "iao_charge_in_the_clean_stack": -0.81}], "new_bonds_angstrom": {"O124–Hf150": 2.66, "Hf136–H290": 1.98, "O165–Hf274": 2.21, "Hf204–H290": 2.07}, "broken_bonds_angstrom": {"Hf136–O165": 3.26}, "largest_move_of_a_host_atom_angstrom": {"within 5 Å": 0.77, "beyond": 0.33}, "localised_orbitals": [{"eV": -2.77, "spin": "both", "filling": 1.0, "share_on_the_near_atoms": 0.63, "largest_shares": {"H290": 0.32, "O219": 0.07, "O124": 0.06}}], "included_correction_for_periodic_images_eV": -0.16, "near_atoms_angstrom": {"O226": [1.16, -0.77, 0.18], "O248": [-1.57, 1.03, -0.07], "Hf136": [1.5, -0.17, -1.69], "O124": [-0.2, 0.84, -2.28], "Hf278": [0.76, -0.71, 2.25], "O184": [0.63, 1.31, 2.08], "O191": [-0.67, -2.22, 1.43], "O186": [-1.41, -0.11, 2.42], "O167": [0.59, -2.06, -1.9], "H290": [1.87, 1.75, -1.36], "Hf202": [0.65, -2.91, -0.04], "Hf150": [-2.6, -0.05, -1.53], "Si222": [-2.04, -1.43, 1.76], "Hf287": [-0.97, 2.62, -1.23], "Hf170": [-1.52, 1.94, 1.91], "O178": [-3.1, -1.29, 0.56], "O235": [1.77, -2.51, 1.86], "O288": [3.55, 0.14, -1.33], "O238": [1.96, 0.2, -3.68], "Hf204": [3.83, 2.19, -0.87], "O165": [3.35, -2.8, -2.21], "Hf168": [4.76, -1.13, -2.41], "Hf148": [3.93, -4.27, -0.96], "Hf274": [2.86, -3.66, -4.18]}}, "higher_forms_without_the_electronic_search": {"r²SCAN": [{"eV_higher": 0.07, "net_spin_moment_mu_B": 0, "new_bonds_angstrom": {"O124–Hf150": 2.41, "Hf136–H290": 1.95, "O165–Hf274": 2.21, "Hf287–H290": 2.14}, "broken_bonds_angstrom": {"Hf136–O165": 3.3}}, {"eV_higher": 0.28, "net_spin_moment_mu_B": 0, "new_bonds_angstrom": {"O124–Hf150": 2.41, "Hf136–H290": 2.07, "O137–Hf283": 2.19, "Hf204–H290": 2.16}, "broken_bonds_angstrom": {"O137–Hf148": 3.07, "O173–Hf208": 3.07, "Hf174–O279": 3.04, "Hf239–O273": 3.01}}, {"eV_higher": 0.49, "net_spin_moment_mu_B": 0, "new_bonds_angstrom": {"O124–Hf150": 2.64, "Hf126–O207": 2.45, "Hf126–H290": 2.07, "O137–Hf283": 2.16, "Hf206–O227": 2.72, "Hf287–H290": 2.03}, "broken_bonds_angstrom": {"O137–Hf148": 3.3, "O173–Hf208": 2.97, "Hf174–O279": 2.93}}, {"eV_higher": 1.15, "net_spin_moment_mu_B": 0, "new_bonds_angstrom": {"O165–Hf274": 2.22, "Hf204–O247": 2.67, "Hf204–H290": 1.81}, "broken_bonds_angstrom": {"Hf136–O165": 3.0, "O137–Hf204": 2.96}}, {"eV_higher": 1.35, "net_spin_moment_mu_B": 0, "new_bonds_angstrom": {"Hf266–H290": 1.92, "Hf278–H290": 1.95}, "broken_bonds_angstrom": {"O145–Hf278": 3.42}}]}}], "charges_tried_and_not_held": {"r²SCAN": {"0": "a hole lay in the stack's own filled states, wholly or in part"}}, "agreement_of_the_functionals": {"formation_energies_of_one_sign": "1 of 2"}, "run_times": ["r²SCAN relaxation in our DFT code, 25 runs (289 to 290 atoms): 156 to 2,064 s each on 16 vCPUs (AMD EPYC, AMD EPYC 9755, Intel Xeon, Intel Xeon 6975P-C).", "search of the defect's forms with the learned potential PET-MAD, 2 runs (290 atoms): 597 to 646 s each on 16 vCPUs (AMD EPYC, Intel Xeon).", "r²SCAN single point with a search for lower states in our DFT code, 3 runs (289 to 290 atoms): 184 to 957 s each on 32 vCPUs (AMD EPYC, Intel Xeon).", "r²SCAN rough single points on the proposed forms in our DFT code, 8 runs (290 atoms): 222 to 384 s each on 16 vCPUs (AMD EPYC, AMD EPYC 9755, Intel Xeon, Intel Xeon 6975P-C).", "relaxations with a learned potential, and not DFT, 4 runs (290 atoms): 9 to 15 s each on one shared H100.", "HSE06 relaxation in our DFT code, 4 runs (289 to 290 atoms): 481 to 1,026 s each on 32 vCPUs (AMD EPYC, AMD EPYC 9755).", "HSE06 single point with a search for lower states in our DFT code, 3 runs (289 to 290 atoms): 73 to 74 s each on one H100.", "HISS single point with a search for lower states in our DFT code, 2 runs (290 atoms): 94 to 109 s each on one H100.", "HISS single point with a search for lower states in our DFT code (289 atoms): 100 s on one H200.", "TASK single point with a search for lower states in our DFT code, 3 runs (289 to 290 atoms): 215 to 351 s each on 32 vCPUs (AMD EPYC).", "HSE06 relaxation in our DFT code (578 atoms): 81 s on one H200.", "HSE06 relaxation in our DFT code, 2 runs (579 atoms): 75 to 105 s each on one H100."]}